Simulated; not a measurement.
{"formula": "Mn2NbV3O12", "space_group": "Pm", "property": "refractive index and optical absorption", "method": {"name": "r²SCAN+U by independent particles, moved to HSE06's gap, without excitons, local fields, phonons or spin–orbit coupling", "program": "dft", "known_error": "We have no test on magnets, and in our tests on 54 other crystals with direct gaps over 1.2 eV, it missed the refractive index measured below the gap by 3% on average."}, "notes": ["In a magnet one shift for all transitions is crude, and those within an ion's own shell, which colour many such crystals, are missing.", "The onsets share the error of HSE06's gap. In our tests on 44 magnetic insulators of 3d metals, HSE06 missed the measured gap, mostly an edge of absorption, by 0.7 eV on average, and was usually too wide.", "Coordinates of k are in the reciprocal axes of the conventional cell.", "The remaining notes are on the crystal's structure and ground state.", "In our tests on oxides of divalent Mn or Ni, the gap in r²SCAN with a U was mostly too narrow, by up to 1.8 eV.", "r²SCAN+U can choose the wrong magnetic order, or give one to a crystal that really has none."], "caution": "The crystal's structure or ground state is in some doubt; see the notes after the results.", "values": {"refractive_index_at_long_wavelengths": 2.37, "electronic_permittivity": 5.62, "refractive_index_at_589_nm": 2.57, "refractive_index_at_589_nm_by_polarisation": {"at 4° from a": 2.45, "along b": 2.46, "nearly perpendicular to the ab plane": 2.79}, "birefringence_at_long_wavelengths": 0.25, "birefringence_at_589_nm": 0.343, "abbe_number": null, "onset_of_direct_absorption_at_1_per_μm_eV": 2.33, "onset_above_band_gap_eV": 0.19, "onset_of_direct_absorption_at_10_per_μm_eV": 3.15, "direct_absorption_at_589_nm_per_μm": 0, "efficiency_of_an_ideal_solar_cell_0.5_μm_thick_by_direct_absorption_percent": 14.3}, "structure": {"cell": {"a": 6.762, "b": 3.577, "c": 9.171, "beta": 109.07}, "sites": [["Mn", "1a", 0, 0, 0], ["Mn", "1b", 0.4787, 0.5, 0.494], ["Nb", "1a", 0.4461, 0, 0.8162], ["V", "1a", 0.5412, 0, 0.1893], ["V", "1b", 0.0132, 0.5, 0.682], ["V", "1b", 0.9457, 0.5, 0.3061], ["O", "1a", 0.0972, 0, 0.6877], ["O", "1a", 0.3222, 0, 0.0292], ["O", "1a", 0.4471, 0, 0.3357], ["O", "1a", 0.522, 0, 0.6427], ["O", "1a", 0.6888, 0, 0.9784], ["O", "1a", 0.8609, 0, 0.3022], ["O", "1b", 0.0379, 0.5, 0.1577], ["O", "1b", 0.1581, 0.5, 0.4649], ["O", "1b", 0.3397, 0.5, 0.8045], ["O", "1b", 0.6227, 0.5, 0.1969], ["O", "1b", 0.7967, 0.5, 0.5294], ["O", "1b", 0.9412, 0.5, 0.8409]], "relaxed_in": "r²SCAN+U (U = 1.7 eV on Mn and 1 eV on V)", "starting_structure": "a calculated one from the Open Quantum Materials Database"}, "ground_state": {"method": "r²SCAN+U", "program": "dft", "energy_above_hull_meV_per_atom": 22, "magnetic_order": "ferromagnetic", "kind_of_order_is_decided_in_this_method": false}, "notes_on_the_results": {"notes": ["Every transition is moved up by 0.92 eV, which makes the least direct gap 2.26 eV, as in HSE06. The band gap in HSE06 is 2.14 eV, and without phonons nothing is absorbed between the two. The calculated cell is nearly 2 copies of a smaller one, whose bands it folds together, so the least direct gap here may be an indirect gap of that smaller cell.", "The transition across r²SCAN+U's least direct gap, at the zone-boundary point k = (0.5, 0, −0.5) in this cell's folded zone, is forbidden or nearly so: its Kane energy 2|p|²/m is under 0.01 eV. No transition at that point up to 3.0 eV higher has a mean Kane energy of 1 eV.", "Some polarisation reaches 1 per μm at 2.30 eV, and at 2.39 eV all of them do, a spread of 0.09 eV. The first polarisation lies at 29° from c and the last along a, 80° apart.", "Up to 9 eV, the mean ε₂, smoothed by 0.1 eV, has peaks of 3.7 at 3.6 eV, 6.3 at 5.0 eV and 5.6 at 7.5 eV.", "The mean index rises by 0.1861 from 656 to 486 nm, for an Abbe number of 8.5, which doesn't count, since the crystal absorbs at or near those wavelengths.", "Sunlight (AM1.5G) offers 11.7 mA/cm² above the band gap of 2.14 eV, of which a film 500 nm thick on a mirror, with no reflection at its front, absorbs 8.5 by direct transitions. With only the radiative loss of a perfect absorber with that gap, a film's efficiency would be 14.3%.", "The remaining notes are on the crystal's structure and ground state.", "The magnetic order is undecided, since the lowest states are too close to rank with confidence.", "The gap depends on the order: in r²SCAN+U and on the same k-points, another state, with opposed spins and no net moment, has a gap that is 0.24 eV wider."]}, "run_times": {"this_property": ["HSE06 single point with band energies (18 atoms, 36 k-points, bands at 8 k-points, spin-polarised): 75 s on 16 vCPUs (AMD EPYC).", "r²SCAN+U single point with independent-particle optics (18 atoms, 192 k-points, 96-point k-mesh for the optics, 161 bands, k·p interpolation between the k-points, spin-polarised): 82 s on 16 vCPUs (AMD EPYC).", "r²SCAN+U single point with independent-particle optics (18 atoms, 192 k-points, 1 k-point for the optics, 53 empty bands, spin-polarised): 73 s on 16 vCPUs (AMD EPYC).", "Together these used 61 vCPU-minutes."]}}